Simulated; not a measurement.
{"formula": "K2IBr", "space_group": "Pmmn", "property": "refractive index and optical absorption", "method": {"name": "r²SCAN+rVV10 by independent particles, moved to HSE06's gap, without excitons, local fields, phonons or spin–orbit coupling", "program": "dft", "known_error": "In our tests on 54 crystals with direct gaps over 1.2 eV, it missed the refractive index measured below the gap by 3% on average, while Abbe numbers were about a quarter too high, and absorption near the edge was often only half the measured."}, "notes": ["If p, d or f levels of I form a band edge, spin–orbit coupling mixes them, which can shrink the spread between polarisations.", "The onsets rest on HSE06's gap, which is too narrow in such halides, and leave out excitons, which lower a real edge and so take back part of that error. In our tests on five, that gap lay from 1.5 eV under the measured edge of absorption to 0.3 above it.", "The remaining notes are on the crystal's structure and ground state.", "The gap of a halide in r²SCAN+rVV10 is typically 25 to 35% too narrow, by our tests.", "With spin–orbit coupling a gap in r²SCAN+rVV10 is usually too narrow, so it needn't be nearer the real one than the gap without."], "caution": "Some of these results are doubtful; see the notes after them.", "structure": {"origin_choice": 2, "cell": {"a": 4.77, "b": 6.806, "c": 9.604}, "sites": [["K", "2a", 0.25, 0.25, 0.1115], ["K", "2a", 0.25, 0.25, 0.6414], ["I", "2b", 0.25, 0.75, 0.6261], ["Br", "2b", 0.25, 0.75, 0.1208]], "relaxed_in": "r²SCAN+rVV10", "starting_structure": "a calculated one from the Alexandria database"}, "values": {"refractive_index_at_long_wavelengths": 1.67, "electronic_permittivity": 2.8, "refractive_index_at_589_nm": 1.71, "birefringence_at_long_wavelengths": 0.002, "birefringence_at_589_nm": 0.002, "abbe_number": 31, "onset_of_direct_absorption_at_1_per_μm_eV": 5.1, "onset_above_band_gap_eV": 0.13, "onset_of_direct_absorption_at_10_per_μm_eV": 6.18, "direct_absorption_at_589_nm_per_μm": 0, "efficiency_of_an_ideal_solar_cell_0.5_μm_thick_by_direct_absorption_percent": 0.0}, "ground_state": {"method": "r²SCAN+rVV10", "program": "dft", "energy_above_hull_meV_per_atom": 8, "magnetic_order": "none"}, "notes_on_the_results": {"notes": ["Every transition is moved up by 0.50 eV, which makes the least direct gap 4.97 eV, as in HSE06. That is also its band gap.", "The transition across r²SCAN+rVV10's least direct gap, at Γ, is allowed: its Kane energy 2|p|²/m is 1.71 eV, as a mean over polarisations (5.1 along a, 0.00 along b and 0.00 along c). Another strong transition lies only 0.14 eV higher, and isn't counted.", "Some polarisation reaches 1 per μm at 4.99 eV, and at 5.23 eV all of them do, a spread of 0.24 eV. By axis, it is first reached at 4.99 eV along a, 5.12 eV along b and 5.23 eV along c.", "Up to 12 eV, the mean ε₂, smoothed by 0.1 eV, has peaks of 4.8 at 7.3 eV and 4.6 at 9.2 eV.", "Spin–orbit coupling, which is left out, narrows the least direct gap by 0.27 eV, and may move the onsets by as much."]}, "run_times": {"this_property": ["HSE06 single point with band energies (8 atoms, 16 k-points, bands at 4 k-points): 9 s on 16 vCPUs (Intel Xeon).", "r²SCAN+rVV10 single point with independent-particle optics (8 atoms, 48 k-points, 24-point k-mesh for the optics, 95 bands, k·p interpolation between the k-points): 47 s on 4 vCPUs (Intel Xeon).", "r²SCAN+rVV10 single point with independent-particle optics (8 atoms, 48 k-points, 1 k-point for the optics, 25 empty bands): 29 s on 4 vCPUs (Intel Xeon).", "Together these used 7.5 vCPU-minutes."]}}